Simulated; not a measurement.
{"formula": "Sc5Mg2Ni2Cu", "space_group": "P4/mbm", "property": "electric field gradients and quadrupole couplings", "method": {"name": "r²SCAN", "program": "our DFT code", "known_error": "In our tests on 74 crystals, 83 quadrupole couplings of various elements lay typically 10% from the measured ones, and within 25% four times in five, though small ones can be far off."}, "notes": ["The gradients are for atoms at rest. Vzz is the tensor's principal value of largest size. A coupling is the size of eQVzz/h, for the isotope's tabulated quadrupole moment Q (Stone, IAEA, INDC(NDS)-0833, 2021). A site's number counts its element's sites in the structure's order.", "The gradient at Ni is less sure than the known error says. In our repeats of gradients over 0.3 × 10²¹ V/m² that passed our other checks, our DFT code's and VASP's sizes differed by over a quarter at 17 of 48 sites of Ni and 12 of 44 of Ir, against 4% of all others."], "caution": "Some of these results are doubtful; see the notes after them.", "structure": {"cell": {"a": 10.918, "c": 3.266}, "sites": [["Sc", "2c", 0, 0.5, 0.5], ["Sc", "8j", 0.0682, 0.2, 0.5], ["Mg", "4g", 0.1757, 0.6757, 0], ["Ni", "4g", 0.3686, 0.8686, 0], ["Cu", "2a", 0, 0, 0]], "relaxed_in": "r²SCAN", "starting_structure": "a calculated one from the Alexandria database"}, "values": {"sites": {"Sc1": {"Vzz_1e21_V_per_m2": 3.45, "asymmetry": 0.8, "isotope": "45Sc", "quadrupole_coupling_size_MHz": 18.3, "highest_NQR_line_MHz": 3.66}, "Sc2": {"Vzz_1e21_V_per_m2": 2.63, "asymmetry": 0.72, "isotope": "45Sc", "quadrupole_coupling_size_MHz": 14.0, "highest_NQR_line_MHz": 2.83}, "Mg": {"Vzz_1e21_V_per_m2": -0.36, "asymmetry": 0.73, "isotope": "25Mg", "quadrupole_coupling_size_MHz": 1.74, "highest_NQR_line_MHz": 0.481}, "Ni": {"Vzz_1e21_V_per_m2": 4.82, "asymmetry": 0.97, "isotope": "61Ni", "quadrupole_coupling_size_MHz": 18.9, "highest_NQR_line_MHz": 10.8}, "Cu": {"Vzz_1e21_V_per_m2": 0.78, "asymmetry": 0.0, "Vzz_axis": "along c", "isotope": "63Cu", "quadrupole_coupling_size_MHz": 4.14, "highest_NQR_line_MHz": 2.07}}}, "ground_state": {"method": "r²SCAN", "program": "our DFT code", "energy_above_hull_meV_per_atom": 15, "magnetic_order": "none"}, "notes_on_the_results": {"notes": ["At Cu, a coarser mesh of k-points changes the gradient by 12%.", "By Löwdin's projections, Cu's d orbitals hold 9.70 electrons, and dxy + dx²−y² − (dxz + dyz)/2 − dz² is 0.00, with z along the axis of Vzz. These counts move charge from anions to cations, so they compare only between sites with like neighbours, and to about 0.03 electron. A positive imbalance makes Vzz more positive, but uneven p orbitals, which aren't counted, often outweigh it.", "At Sc1, Sc2, Mg and Ni, a coarser mesh of k-points may change the gradient by up to a quarter, or by 0.04 × 10²¹ V/m² where it is small.", "Where the asymmetry is near 1, Vzz's sign and axis say little."]}, "run_times": {"this_property": ["Our DFT code, r²SCAN single point with electric field gradients, 2 runs (20 atoms): 17 s (256 k-points) and 30 s (500 k-points) on 16 vCPUs (AMD EPYC).", "Our DFT code, r²SCAN single point (20 atoms, 256 k-points): 25 s on 16 vCPUs (AMD EPYC).", "Together these used 19 vCPU-minutes."]}}